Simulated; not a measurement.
{"material": "amorphous Si₉₅Ca₅ oxynitride with 90% N", "family": "silicate glasses and oxynitrides", "design": {"base": "Si", "second": "Ca", "second_percent": 5, "third": null, "third_percent": 0, "fourth": null, "fourth_percent": 0, "nitrogen": 90}, "nominal_atomic_percent": {"Ca": 2.13, "N": 51.62, "O": 5.74, "Si": 40.51}, "method": "One cell of this glass, which learned potentials quenched from the melt and DFT then relaxed. One cell's values scatter about the glass's. Springs kept the hot anions from pairing. So fast a quench leaves more disorder than a real glass has, and the composition may really crystallise or unmix. VASP then calculated the cells in r²SCAN+rVV10 at one k-point, without spin. A cell counts as relaxed if no force is over 0.15 eV/Å. A learned potential proposes how the ions follow a strain or a field, and directions in which it slides are pinned. That can leave one cell's modulus a fifth too high. The moduli are Voigt's averages, an upper bound. Neighbours are counted within 1.32 times the cation's usual distance to its three nearest anions, and their means are over the cations. The mean bond length averages each kind of bond's median. The formation energy is from the elements' crystals and molecules, whose runs had their own cutoff and k-meshes, with no correction. The electrons' responses are plain r²SCAN's. The spectrum is of independent electrons on a finer mesh, with the empty bands raised by HSE06's shift. Tauc's line is fitted where α is 30,000 to 200,000 per cm, and no gap is given where it ends well below the cells' lowest transitions. The index is at 633 nm, from ε∞ in a finite field, with that spectrum's dispersion.", "check_against_measurements": {"summary": "Against measurements on dense films and bulk glasses of oxides and oxynitrides, this method's mean error, and its root-mean-square error in a change, were: density 1% low and 5% (45 cases); Young's modulus 18% low and 21% (29 cases); index 1% high and 3% (34 cases); dielectric constant κ 3% low and 37% (76 cases); Tauc gap 13% low and 23% (31 cases, and 1 with no value). Over amorphous materials of all sorts, they were 1% high and 2% for 50 bond lengths, and 1% high and 13% for 53 coordination numbers. No formation energy or thermal conductivity was compared.", "properties": {"density": {"bar": "met", "least_change_taken_as_resolved": "12%"}, "Young's modulus": {"bar": "missed, with an error in a change of 21% (23% among films), against a bar of 11% and 64% for predicting no change", "least_change_taken_as_resolved": "26%"}, "refractive index": {"bar": "missed, with an error in a change of 4.1% among films, against a bar of 3.5% and 19% for predicting no change", "least_change_taken_as_resolved": "7%"}, "dielectric constant κ": {"bar": "missed, with an error in a change of 37% (45% among films), against a bar of 15% and 90% for predicting no change", "least_change_taken_as_resolved": "45%"}, "Tauc gap": {"bar": "missed, with an error in a change of 23%, against a bar of 9% and 39% for predicting no change", "least_change_taken_as_resolved": "26%"}, "mean bond length": {"bar": "missed, with an error in a change of 2.7% among films, against a bar of 2% and 22% for predicting no change", "least_change_taken_as_resolved": "4%"}, "mean coordination number": {"bar": "missed, with an error in a change of 13% (15% among films), against a bar of 10% and 69% for predicting no change", "least_change_taken_as_resolved": "17%"}}}, "atoms_in_the_cell": {"Ca": 2, "N": 52, "O": 6, "Si": 41}, "density_g_per_cm3": 3.022, "youngs_modulus_gpa": 211.158, "mean_coordination": 4.14, "mean_bond_length_angstrom": 1.819, "formation_energy_ev_per_atom": -1.252, "static_dielectric_constant": 10.005, "refractive_index": 2.011, "tauc_gap_ev": 4.496, "bulk_modulus_gpa": 145.441, "shear_modulus_gpa": 83.924, "electronic_dielectric_constant": 3.93, "hse06_gap_between_levels_at_gamma_ev": 4.338, "failures": [], "structure_from_the_learned_potential": {"cubic_cell_side_angstrom": 10.42, "positions_angstrom": {"Ca": [[6.332, 0.533, 9.776], [0.264, 0.61, 6.331]], "N": [[10.293, 4.176, 1.936], [1.145, 3.141, 5.762], [2.356, 7.348, 4.604], [5.33, 6.074, 8.063], [6.383, 2.494, 0.899], [9.883, 4.286, 4.317], [7.598, 4.527, 7.987], [7.639, 3.959, 2.424], [5.884, 7.29, 1.437], [6.334, 2.695, 6.045], [0.062, 3.484, 8.303], [8.734, 9.418, 8.246], [4.411, 3.139, 3.809], [3.897, 1.745, 0.124], [8.88, 9.338, 3.025], [8.562, 6.42, 2.164], [2.639, 9.797, 10.311], [7.383, 5.302, 5.249], [7.322, 7.928, 4.215], [6.523, 5.224, 0.138], [4.668, 3.512, 9.116], [6.079, 8.98, 6.94], [8.677, 9.81, 0.219], [4.287, 6.072, 3.123], [4.449, 8.704, 3.47], [4.989, 6.886, 5.611], [7.902, 7.086, 9.721], [4.662, 0.752, 5.231], [8.19, 1.703, 8.736], [3.18, 7.09, 0.465], [2.052, 4.821, 3.604], [6.242, 10.257, 2.943], [2.514, 4.904, 7.745], [4.896, 9.549, 0.714], [8.963, 1.575, 1.789], [4.069, 4.462, 1.344], [3.532, 8.936, 6.478], [7.987, 0.005, 5.629], [8.814, 3.938, 10.216], [10.366, 5.618, 6.843], [0.374, 8.224, 10.117], [2.328, 2.132, 8.124], [0.778, 5.592, 9.914], [0.904, 2.747, 0.292], [1.013, 2.067, 3.186], [4.805, 0.776, 8.038], [8.747, 2.95, 6.291], [1.561, 10.132, 4.661], [0.671, 10.379, 1.65], [10.162, 7.003, 4.316], [3.317, 0.528, 2.602], [0.352, 0.553, 9.197]], "O": [[0.734, 8.354, 6.492], [7.581, 1.753, 3.933], [8.572, 7.716, 6.461], [3.944, 3.363, 6.454], [4.38, 8.234, 8.745], [1.073, 6.868, 2.034]], "Si": [[0.955, 2.176, 9.14], [10.075, 7.161, 6.056], [0.991, 9.84, 0.004], [3.907, 1.914, 8.802], [9.033, 4.796, 2.906], [4.559, 10.408, 3.707], [4.811, 7.741, 7.195], [4.205, 4.807, 8.16], [9.046, 8.372, 9.646], [5.531, 8.815, 2.129], [2.087, 8.768, 5.532], [9.354, 10.324, 1.737], [0.862, 5.111, 8.252], [7.468, 2.254, 2.4], [4.015, 7.273, 4.257], [3.63, 0.317, 0.946], [1.382, 6.938, 0.431], [4.764, 3.196, 0.448], [2.375, 3.35, 6.899], [6.869, 5.762, 8.93], [7.673, 1.756, 5.558], [0.005, 4.26, 0.268], [7.772, 9.136, 6.862], [0.091, 2.414, 1.79], [7.402, 3.907, 0.719], [6.572, 6.676, 5.079], [4.723, 10.206, 6.704], [9.059, 0.401, 9.192], [4.417, 6.191, 1.423], [10.054, 4.044, 5.997], [3.711, 4.445, 3.109], [8.849, 7.625, 3.367], [1.31, 6.447, 3.612], [3.798, 8.544, 10.17], [1.021, 3.552, 4.029], [8.692, 3.308, 8.611], [4.825, 2.516, 5.254], [7.307, 4.078, 6.348], [7.503, 9.684, 4.015], [1.663, 0.458, 3.15], [7.328, 6.586, 0.907]]}}, "structure_relaxed_by_dft": {"cubic_cell_side_angstrom": 10.415, "positions_angstrom": {"Ca": [[6.326, 0.551, 9.77], [0.249, 0.584, 6.362]], "N": [[10.286, 4.158, 1.937], [1.145, 3.15, 5.75], [2.35, 7.352, 4.601], [5.342, 6.075, 8.05], [6.375, 2.494, 0.898], [9.885, 4.299, 4.311], [7.598, 4.533, 7.977], [7.641, 3.947, 2.419], [5.888, 7.295, 1.445], [6.326, 2.69, 6.033], [0.069, 3.483, 8.301], [8.736, 9.416, 8.234], [4.41, 3.122, 3.794], [3.897, 1.748, 0.123], [8.87, 9.326, 3.018], [8.553, 6.412, 2.171], [2.64, 9.794, 10.299], [7.372, 5.29, 5.23], [7.311, 7.919, 4.215], [6.52, 5.228, 0.134], [4.659, 3.52, 9.111], [6.075, 8.983, 6.948], [8.681, 9.8, 0.216], [4.317, 6.068, 3.135], [4.456, 8.703, 3.478], [4.978, 6.881, 5.617], [7.917, 7.076, 9.714], [4.653, 0.75, 5.235], [8.185, 1.701, 8.723], [3.187, 7.092, 0.473], [2.061, 4.825, 3.6], [6.24, 10.264, 2.936], [2.515, 4.904, 7.74], [4.895, 9.545, 0.712], [8.957, 1.562, 1.798], [4.068, 4.465, 1.348], [3.531, 8.933, 6.48], [7.975, 0.002, 5.621], [8.81, 3.93, 10.206], [10.358, 5.618, 6.839], [0.379, 8.218, 10.115], [2.329, 2.133, 8.116], [0.783, 5.585, 9.916], [0.911, 2.742, 0.294], [1.008, 2.062, 3.191], [4.805, 0.779, 8.044], [8.742, 2.954, 6.298], [1.553, 10.141, 4.68], [0.672, 10.375, 1.653], [10.155, 7.003, 4.322], [3.304, 0.515, 2.597], [0.354, 0.551, 9.189]], "O": [[0.73, 8.352, 6.5], [7.571, 1.754, 3.932], [8.564, 7.711, 6.466], [3.937, 3.358, 6.436], [4.366, 8.212, 8.739], [1.068, 6.857, 2.031]], "Si": [[0.961, 2.172, 9.138], [10.064, 7.158, 6.057], [0.992, 9.836, 0.001], [3.906, 1.923, 8.797], [9.026, 4.792, 2.901], [4.547, 10.411, 3.708], [4.816, 7.738, 7.188], [4.206, 4.823, 8.157], [9.052, 8.368, 9.632], [5.528, 8.818, 2.131], [2.086, 8.766, 5.539], [9.349, 10.315, 1.737], [0.859, 5.112, 8.251], [7.46, 2.245, 2.393], [4.01, 7.273, 4.26], [3.625, 0.321, 0.942], [1.388, 6.934, 0.431], [4.759, 3.201, 0.447], [2.373, 3.351, 6.889], [6.874, 5.767, 8.922], [7.67, 1.757, 5.555], [0.005, 4.25, 0.271], [7.767, 9.133, 6.858], [0.094, 2.397, 1.788], [7.398, 3.907, 0.715], [6.547, 6.653, 5.051], [4.72, 10.205, 6.711], [9.056, 0.4, 9.185], [4.424, 6.191, 1.424], [10.051, 4.049, 5.986], [3.718, 4.444, 3.109], [8.84, 7.615, 3.374], [1.307, 6.444, 3.612], [3.801, 8.542, 10.165], [1.026, 3.557, 4.013], [8.692, 3.309, 8.595], [4.82, 2.512, 5.249], [7.294, 4.075, 6.343], [7.494, 9.678, 4.013], [1.658, 0.456, 3.157], [7.325, 6.586, 0.908]]}}, "run_times": ["melt and quench on the learned potential PET-MAD-S 1.6 (with VASP's single points, to correct its pressure), 6 runs (100 to 101 atoms): 6,797 to 10,748 s each on 4 vCPUs (AMD EPYC).", "r²SCAN+rVV10 relaxation in VASP, 6 runs (100 to 101 atoms): 182 to 859 s each on 16 vCPUs (AMD EPYC, Intel Xeon).", "r²SCAN response to a field in VASP, 4 runs (100 to 101 atoms): 557 to 1,115 s each on 16 vCPUs (AMD EPYC, Intel Xeon).", "r²SCAN+rVV10 force constants in VASP, 4 runs (100 to 101 atoms): 381 to 672 s each on 16 vCPUs (AMD EPYC).", "r²SCAN+rVV10 elastic constants in VASP, 6 runs (100 to 101 atoms): 504 to 815 s each on 16 vCPUs (AMD EPYC, Intel Xeon).", "HSE06 levels in VASP, 4 runs (100 to 101 atoms): 92 to 156 s each on 16 vCPUs (AMD EPYC, Intel Xeon).", "r²SCAN optical spectrum in VASP, 4 runs (100 to 101 atoms): 323 to 648 s each on 16 vCPUs (AMD EPYC, Intel Xeon)."]}